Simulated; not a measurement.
{"formula": "Cs6Po2Se", "space_group": "Immm", "property": "Bader charges", "method": {"name": "r²SCAN+rVV10, with Bader's analysis of the density", "program": "our DFT code", "known_error": "In our tests on over 100 crystals, our DFT code's and VASP's mean charges of an element differed by 0.01 e in the median, and by about 0.3 e at most, in perchlorates, where our DFT code's match a calculation with all the electrons."}, "notes": ["A Bader charge is not an oxidation state: in a salt it's usually smaller, and in an alloy it also counts how the atoms share the space.", "Our own script averages the atoms' charges, and gives any maximum of the density on a bond between two like atoms of a non-metal or metalloid to those atoms.", "The values leave out spin–orbit coupling.", "The remaining notes are on the crystal's structure and ground state.", "Nearly all the compounds of Po from which the hull is built are copies of like elements' compounds, so a missing competing phase is likelier than usual.", "Without spin–orbit coupling, the gap in r²SCAN+rVV10 of a compound of Pb, Bi or Po can be far wider than the real one, as it is in PbTe and Bi₂Te₃.", "With spin–orbit coupling a gap in r²SCAN+rVV10 is usually too narrow, so it needn't be nearer the real one than the gap without."], "values": {"mean_charges_e": {"Cs": 0.73, "Po": -1.43, "Se": -1.5}, "mean_basin_volumes_Å3": {"Cs": 43.6, "Po": 71.3, "Se": 53.1}}, "structure": {"cell": {"a": 6.201, "b": 8.855, "c": 18.624}, "sites": [["Cs", "4g", 0, 0.2704, 0], ["Cs", "8l", 0, 0.2387, 0.3408], ["Po", "4i", 0, 0, 0.1643], ["Se", "2c", 0.5, 0.5, 0]], "relaxed_in": "r²SCAN+rVV10", "starting_structure": "a guess, made by putting other elements into another crystal's structure, with its cell estimated from like compounds, by learned potentials and a fit to DFT's volumes"}, "ground_state": {"method": "r²SCAN+rVV10", "program": "our DFT code", "energy_above_hull_meV_per_atom": 30, "magnetic_order": "none"}, "notes_on_the_results": {"notes": ["The basins leave out 11% of the cell, where the density is under 0.001 electrons per bohr³."]}, "run_times": {"this_property": ["Our DFT code, r²SCAN+rVV10 single point with Bader charges (9 atoms, 72 k-points): 64 s on 4 vCPUs (Intel Xeon)."]}}